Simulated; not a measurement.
{"formula": "Al2SnS4", "space_group": "Cccm", "property": "surface energy and band edges", "of": {"face": "(0 1 1)", "termination": "2 S, with Al at 1.12 Å beneath it as cut"}, "method": {"name": "r²SCAN on a slab, with HSE06 for the band edges that are marked so", "program": "dft", "known_error": "In our tests on ten faces, ionisation energies were on average 0.4 eV off in HSE06 and 0.8 in r²SCAN, and up to 1.1 and 1.7 too low (MgO), and seven faces' affinities 0.3 and 0.4 eV off on average, and up to 0.9 and 1.2; the surface energy is untested."}, "notes": ["The cut breaks 9.2 Sn–S (3.06 to 3.11 Å) bonds per nm², for the two new faces together.", "The slab is bare and stoichiometric. A learned potential (PET-OMat) chose its cut and starting positions, from which r²SCAN relaxed it, with its middle held. A reconstruction may have been missed.", "The values leave out spin–orbit coupling.", "The remaining notes are on the crystal's structure and ground state.", "The gap in r²SCAN is typically 20 to 30% too narrow, by our tests."], "caution": "Some of these results are doubtful; see the notes after them.", "structure": {"cell": {"a": 5.939, "b": 10.338, "c": 10.358}, "sites": [["Al", "8l", 0.0013, 0.2622, 0], ["Sn", "4a", 0, 0, 0.25], ["S", "8k", 0.25, 0.25, 0.1651], ["S", "8l", 0.2312, 0.9141, 0]], "relaxed_in": "r²SCAN", "starting_structure": "a guess, made by putting other elements into another crystal's structure, and relaxing or resizing it with learned potentials", "slab": {"atoms": 70, "thickness_A": 18.3, "surface_cell": {"a": 5.94, "b": 14.63, "gamma": 90.0}}}, "values": {"surface_energy_J_per_m2": null, "ionisation_energy_eV": 6.38, "electron_affinity_eV": 4.12, "ionisation_energy_hse06_eV": 6.62, "electron_affinity_hse06_eV": 3.97, "gap_at_face_eV": 2.26, "tensile_surface_stress_averaged_over_directions_N_per_m": 0.3, "outer_atoms_move_out_from_slab_middle_A": {"S": 0.1}}, "ground_state": {"method": "r²SCAN", "program": "dft", "energy_above_hull_meV_per_atom": 38, "magnetic_order": "none"}, "notes_on_the_results": {"notes": ["Relaxed in a learned potential, the crystal would itself distort in this face's cell. That may have lowered the surface energy by up to 0.02 J/m², so it isn't given as a value. The slab's free planes may have distorted too, so its other values are less sure.", "The face is weakly bound and r²SCAN lacks long-range dispersion forces, so its surface energy may be too low."]}, "run_times": {"this_property": ["The learned potential PET-OMat, first guess at the structure, which DFT may not use (14 atoms): 7 s on 4 vCPUs (Intel Xeon).", "The learned potential PET-OMat, screening and relaxations of candidate slabs, 3 runs (at most 128 atoms): from 55 s (1 face) to 5.2 min (12 faces) on 16 vCPUs (AMD EPYC), summing to 7.1 min.", "r²SCAN relaxation in a fixed cell, 6 runs (cell with vacuum): from 26 s (56 atoms, 6 k-points, 5 steps) to 62 s (84 atoms, 6 k-points, 8 steps) on 16 vCPUs, summing to 4.1 min.", "r²SCAN single point, 7 runs (cell with vacuum): from 15 s (56 atoms, 4 k-points) to 36 s (84 atoms, 8 k-points) on 16 vCPUs (AMD EPYC), summing to 2.6 min.", "r²SCAN single point, 4 runs: from 14 s (14 atoms, 56 k-points) to 20 s (28 atoms, 24 k-points) on 4 vCPUs (AMD EPYC), summing to 69 s.", "r²SCAN single point with band energies, 3 runs (cell with vacuum): from 44 s (70 atoms, 8 k-points, bands at 18 k-points) to 72 s (84 atoms, 8 k-points, bands at 18 k-points) on 16 vCPUs (AMD EPYC), summing to 3.0 min.", "r²SCAN single point with band energies, 2 runs (14 atoms, bands at 1 k-point): 7 s (24 k-points) and 8 s (32 k-points) on 4 vCPUs (AMD EPYC).", "HSE06 single point with band energies (14 atoms, 32 k-points, bands at 2 k-points): 22 s on 16 vCPUs (AMD EPYC).", "HSE06 single point, 2 runs (cell with vacuum): 54 s (42 atoms, 3 k-points) and 1.8 min (56 atoms, 4 k-points) on 16 vCPUs (AMD EPYC).", "Together these used 5.4 vCPU-hours.", "These runs were for 3 cuts of its faces together."]}}